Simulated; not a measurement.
{"formula": "SrZr(PO4)2", "space_group": "P-1", "property": "point defect", "of": {"defect": "La on Sr's site"}, "method": {"name": "r²SCAN supercell at one k-point, searched from several starting structures in PBEsol, corrected for its size, and set against HSE06's band edges", "program": "VASP 6.6.1, with our DFT code for the band edges and the permittivity, and pydefect 0.10.1 for the correction"}, "notes": ["Charges from +1 to −1 were calculated, in a supercell of 96 atoms whose images lie 10.8 Å apart. There, at one mean-value k-point, away from Γ, VASP relaxed ten defect structures with PBEsol, and then, with r²SCAN, the best at each charge that the defect held. A relaxation stops, often at its first step in the second functional, once it is predicted to gain under 4 meV more in the first or 8 meV in the second, and that gain is counted. One that runs out of steps may have up to 50 meV left. The size correction (after Kumagai and Oba) uses a static permittivity of 8.6 to 11.8 by axis.", "The remaining notes are on the crystal's structure and ground state.", "The gap in r²SCAN is typically 20 to 30% too narrow, by our tests."], "caution": "Some of these results are doubtful; see the notes after them.", "structure": {"cell": {"a": 5.143, "b": 7.753, "c": 7.911, "alpha": 92.6, "beta": 95.97, "gamma": 90.35}, "sites": [["Sr", "2i", 0.1988, 0.0241, 0.2705], ["Zr", "2i", 0.1614, 0.5268, 0.2224], ["P", "2i", 0.2847, 0.2492, 0.872], ["P", "2i", 0.2995, 0.7098, 0.6251], ["O", "2i", 0.0617, 0.6858, 0.7281], ["O", "2i", 0.0878, 0.2574, 0.7091], ["O", "2i", 0.192, 0.4175, 0.9663], ["O", "2i", 0.2387, 0.0872, 0.961], ["O", "2i", 0.2697, 0.5803, 0.4732], ["O", "2i", 0.3105, 0.8971, 0.5778], ["O", "2i", 0.4301, 0.7266, 0.1679], ["O", "2i", 0.4518, 0.3335, 0.2594]], "relaxed_in": "r²SCAN", "starting_structure": "a calculated one from the Materials Project"}, "values": {"host_band_gap_eV": 6.1, "stable_charges": [1, 0], "further_charges_may_be_stable": true, "transition_levels": [{"charges": "+1/0", "above_valence_band_eV": 4.71, "below_conduction_band_eV": 1.38, "kind": "electron localised at the defect"}], "formation_energy_with_fermi_level_at_valence_band_top_eV": {"+1": -3.34, "0": 1.37}, "formation_energy_with_fermi_level_in_mid_gap_eV": -0.3, "growth_for_these_energies": {"favours_the_defect": "most", "chemical_potentials_from_elements_at_0_K_eV": {"La": -5.56, "Sr": -4.21}, "in_equilibrium_with": ["elemental P", "solid Sr₃(PO₄)₂ from the Materials Project", "solid SrZr₄(PO₄)₆ from the Materials Project", "solid ZrO₂ from the Materials Project", "solid LaPO₄ from the Materials Project"]}, "unpaired_electrons": {"+1": 0, "0": 1}, "capture_of_a_carrier": {"charge_before": 0, "captures": "hole", "zero_phonon_line_eV": 4.71, "relaxation_energy_eV": 1.05, "mean_phonon_energy_meV": 85, "huang_rhys_factor": 12.4, "classical_barrier_to_nonradiative_capture_eV": 3.2, "emission_peak_if_radiative_eV": 3.66, "emission_width_at_300_K_eV": 0.73}}, "ground_state": {"method": "r²SCAN", "program": "our DFT code", "energy_above_hull_meV_per_atom": 5, "magnetic_order": "none"}, "notes_on_the_results": {"notes": ["Aligned by the mean electrostatic potential, HSE06's valence-band top lies 0.82 eV below r²SCAN's, and its conduction-band bottom 0.43 eV above r²SCAN's, whose gap is 4.85 eV with the supercell's settings. Unless it is said below, a deep level stays put while those edges move, so its depth changes by that edge's shift.", "At the level (+1/0) the electron is localised on a single Zr (one with 7 O neighbours). Its energy is taken from the orbital that it fills, in the distorted cell with that orbital empty, since r²SCAN would spread it out, and moves with the conduction-band bottom from r²SCAN to HSE06. It isn't known whether the defect can turn negative, since no starting structure put a second electron into the first one's distortion.", "At a charge of +1, it has 9 O at 2.43 to 2.80 Å, where Sr had 9 O at 2.55 to 3.05 Å. At a charge of 0 the defect has the localised electron. 86% of its orbital is on one Zr. The Zr's 7 bonds to O, of 2.03 to 2.28 Å, lengthen by between 0.03 and 0.14 Å.", "These energies put the crystal 5 meV per atom above its competing phases of other formulas, which is within the functional's error, so it is taken as level with them, which narrows the chemical potentials' range or fixes them.", "At a charge of 0 the defect can capture a hole from the valence-band top, which frees 4.71 eV. The atoms then move, by 2.5 amu^½ Å in mass-weighted distance, and give 1.05 eV to phonons, so the emission peaks at 3.66 eV. Of that relaxation, 0.38 eV is the correction for the cell's size, mostly for the ions' polarisation beyond it. The motion and its forces are only those within the cell. By the forces that set off that motion, the phonons' mean energy is 85 meV, and so the Huang–Rhys factor is 12. That makes the band 0.70 eV wide at half its height in the cold, and 0.73 eV at 300 K. The two states' parabolas cross 3.2 eV up, which is the classical barrier to capture without light. Any error in HSE06's gap passes into these energies. Stiff modes rule the phonons' mean energy, so the Huang–Rhys factor is a lower bound. The hole is taken from its band's edge, though by this method it first traps itself in this crystal, by 1.15 eV, which would lower the zero-phonon line by as much. In our tests in GaN, this method's emission peaks were 0.15 to 0.9 eV too low.", "Where La has a partly filled d or f shell, its levels are less sure, since r²SCAN misplaces such a shell. At a charge of −1 the extra electrons spread widely from each of the search's usual starting structures that settled in PBEsol, whose conduction band lies too low. A DX centre isn't ruled out.", "By this method an electron also traps itself in the perfect crystal, by 0.94 eV, so no more than the rest of its depth binds it to the defect.", "O₂ is taken as no richer than at 1000 K and 1 bar, and all else is at 0 K. With the Fermi level less than 3.34 eV above the valence-band top its energy is below zero, so it would form until it had pushed the Fermi level back.", "Only the nearest neighbours are listed, so longer bonds may be left out. HSE06 often makes so wide a gap too narrow, by a few tenths of an eV or, in the widest, by over 2 eV, so levels may lie further from one edge or both than is given, and one just inside the true gap may be missed. The edges' error also passes into the formation energies of charged states, and of those with a shallow or localised carrier."], "on_the_method": {"known_error": "Twenty donors' levels were 0.15 eV from measured ones on average, but the seven deeper than 0.1 eV were 0.4 off and the worst 1.4; formation energies were 0.5 eV off for Schottky and Frenkel pairs, nearly all in halides, and a like calculation of neutral oxygen vacancies was 0.8 eV off."}}, "run_times": {"this_property": ["Our DFT code, r²SCAN single point (24 atoms, 36 k-points): 18 s on 4 vCPUs (Intel Xeon).", "Our DFT code, HSE06 single point with band energies (24 atoms, 16 k-points, bands at 2 k-points): 95 s on 16 vCPUs (AMD EPYC).", "Our DFT code, r²SCAN single point with band energies (24 atoms, 64 k-points, bands at 4 k-points): 11 s on 16 vCPUs (AMD EPYC).", "Our DFT code, r²SCAN DFPT Γ-point phonons, permittivity and Born charges with their ground state (24 atoms, 36 k-points, further k-points of its own for the field's response): 63 s on 16 vCPUs (AMD EPYC).", "pydefect, finite-size charge corrections, 16 runs: 2 to 3 s each on 4 vCPUs (AMD EPYC), summing to 42 s.", "Its runs, timed or not, include those on the perfect crystal, and any on an element, but not those behind its hull of competing phases."]}}